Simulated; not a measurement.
{"stack_from_the_bottom_up": "Ir(111) | about 7.5 N atoms per nm² | Ir(111)", "subject": "The electrical resistance and the adhesion of a join that holds foreign atoms, such as an etch, a precursor or the air leaves, as at the floor of a via in a chip's wiring.", "series": ["Conductors on both sides of about 7.5 N atoms per nm² (what changes is the conductor)", "N between two crystals of Ir(111) (what changes is its amount)", "About 7.5 foreign atoms per nm² between two crystals of Ir(111) (what changes is their element)"], "method": {"structure": "Plane-wave PAW r²SCAN in our DFT code, at 0 K, with a smooth cutoff centred on 570 eV and no spin–orbit coupling. The slab has 93 atoms and 58 Å², with vacuum beyond it and a dipole correction. Its crystals share one plane lattice, at which each bulk was relaxed along the normal. Each lead's outer planes keep that bulk's spacing, and the upper ones move as one block. The rest was relaxed with 12 k-points in the plane and 0.2 eV of Gaussian smearing, without spin.", "search": "The learned potentials PET-MAD-XS and PET-MAD proposed forms, in 1,260 relaxations and short anneals. Those varied each crystal's translation and twin, the foreign atoms' places, and the number of each lead's atoms at its face (by whole formula units), which come from or go to its bulk. 3 of 4 independent searches ended within 0.01 J/m² of PET-MAD's lowest. r²SCAN relaxed 14 forms, and the lowest that kept both leads' crystals whole is given. The faces, their orientation and the repeat were chosen, and the foreign atoms were kept at the join and from forming a gas's molecules, so their loss wasn't tried.", "resistance": "Landauer transmission at zero bias between two semi-infinite perfect crystals, from plane-wave PAW DFT in our DFT code, in r²SCAN, PBEsol, LAK (the meta-GGA of Lebeda, Aschebrock and Kümmel) and PBEsol+SOC (with spin–orbit coupling), all on one structure. The junction's potential comes from a slab of 183 atoms, with about 15 Å or more of each crystal, k-points that span 38 Å or more, a Gaussian smearing of 0.1 eV and no search for lower electronic states. Each crystal's potential comes from a bulk run of its own. The plane waves fade out smoothly around 570 eV in r²SCAN, 480 eV in PBEsol, 570 eV in LAK and 480 eV in PBEsol+SOC. The conductance per area, G, is averaged over the electrons' energies at 300 K, with the atoms at rest, and is summed over 100 inequivalent k-points in r²SCAN, on a fixed mesh of 14×14. With G₁ and G₂ the perfect crystals' ballistic conductances, the specific resistance is 1/G − (1/G₁ + 1/G₂)/2, a formula that takes the arriving electrons' directions to be randomised. 1 fΩ m² is 10⁻¹⁵ Ω m².", "adhesion": "The work of separation is the least that was found for a cut at the join, with the foreign atoms free to take any place on either face, so a fast crack may need more. The leads' atoms only relax after each such move, though that can rebuild a face. None comes from or goes to the bulk on parting, so the faces keep any vacancies of the join. The potentials relaxed 691 partings, and r²SCAN their best 6. Those came from two independent searches, whose works differed by 0.04 J/m² (1.4%). They tried other places for the foreign atoms only in cuts that ran among them or within about a plane of the nearest, though then from any depth, and only relaxed the other cuts. Each half keeps the stack's plane lattice, and was shaken and relaxed by r²SCAN, with no other search for reconstructions. The energies are single points with 28 k-points and 0.15 eV of smearing, extrapolated to none, each with a search for lower electronic states, which tries other magnetic orders in r²SCAN only. PBEsol and RPBE use r²SCAN's structures, scaled evenly to their own mean volume of the two leads."}, "checks_and_errors": {"resistance": "This method missed its lab check. On sharp joins of 27 pairs of elemental metals, the main method differed from the resistances measured in cold, mostly sputtered multilayers by a factor of 1.8 on average, with 16 too high, and several off by over threefold. A magnet counted by a quarter of the sum of its two spins' resistances. Without the 4 pairs that mix most in those samples the mean factor was 1.6. Where two pairs' measurements differ by over 75%, it ordered them rightly 83% of the time. Through a layer of h-BN it was many orders of magnitude under the one measurement, whose transferred sheet may not have been in clean contact. We found no usable measurement for a conducting liner, a residue or a compound's join. As a second code, SIESTA with TBtrans repeated 88 of our smaller junctions in PBEsol, on the same structures and by the same formula. Of those, 53 had a liner or residue, and 81 were drawn at random. It gave no result on 2 more. It hadn't finished 2 more. Our DFT code's whole resistance differed from SIESTA's by a median 1.9%, and by at most 17%.", "adhesion": "Works of adhesion missed our lab check, on 12 similar pairs, nearly all with Cu. Clean cells at 0 K differed from the measurements, most of which were made hot, by 99% of their size on average (10 too high).", "our_tests_of_these_stacks": "In 12 stacks, longer leads with refined k-points moved the resistance by under 4%, but by 9% through graphene. In eight, denser k-points moved the work by under 1%. The structure is far less sure. Nearly tied forms have differed twofold in resistance. In ten such joins a repeat of 1.6 to 2 times the area, with nearly the same amount, changed the resistance by a median 11% and by up to 33%. It changed the work by a median 11% and by up to 43%, except that the weakest join's doubled. Those changes include any misses of the searches. In 12 drawn at random, a search of twice the effort from another seed ended over 0.01 J/m² lower twice and higher twice, by up to 0.09 J/m² (about 4% of a typical work). ", "limits": "A join with foreign atoms is in the lowest form that was found with the conductors' faces free to rearrange, and not as a process would leave it. Leads of one conductor are aligned or twinned, so their clean join has no ordinary grain boundary and little or no resistance, whereas two conductors' has its own. The repeat is too small for wide islands. Semilocal functionals can make an oxide or a halide conduct too well."}, "layers_in_r²SCAN": {"lower Ir": {"crystal": "fcc", "surface_cells": 9, "principal_strains_in_the_plane_percent": [0.0, 0.0], "strain_along_the_normal_percent": 0.0}, "N": {"atoms": {"N": 4}, "atoms_per_nm2": 6.9, "range_of_their_heights_A": 0.84}, "upper Ir": {"crystal": "fcc", "surface_cells": 9, "principal_strains_in_the_plane_percent": [0.0, 0.0], "strain_along_the_normal_percent": 0.0, "least_angle_between_its_closest_rows_and_those_of_the_crystal_below_deg": 0, "orientation": "the lower lead's"}, "the_conductor's_atoms_at_the_join_beyond_two_perfect_faces": -1}, "resistance": {"by_method": {"r²SCAN": {"specific_resistance_fOhm_m2": 0.643, "conductance_per_fOhm_m2": 0.8543, "perfect_crystal's_ballistic_conductance_per_fOhm_m2": 1.9, "percent_of_channels_reflected": 54.9, "change_in_the_resistance_on_every_other_k_point_percent": -0.1}, "PBEsol": {"specific_resistance_fOhm_m2": 0.611, "conductance_per_fOhm_m2": 0.8779, "perfect_crystal's_ballistic_conductance_per_fOhm_m2": 1.9, "percent_of_channels_reflected": 53.7, "change_in_the_resistance_on_every_other_k_point_percent": 0.6}, "LAK": {"specific_resistance_fOhm_m2": 0.681, "conductance_per_fOhm_m2": 0.8207, "perfect_crystal's_ballistic_conductance_per_fOhm_m2": 1.86, "percent_of_channels_reflected": 55.9, "change_in_the_resistance_on_every_other_k_point_percent": -0.6}, "PBEsol+SOC": {"specific_resistance_fOhm_m2": 0.649, "conductance_per_fOhm_m2": 0.8327, "perfect_crystal's_ballistic_conductance_per_fOhm_m2": 1.81, "percent_of_channels_reflected": 54.0, "change_in_the_resistance_on_every_other_k_point_percent": 0.6}}, "range_across_methods_as_percent_of_their_mean": 10.7, "what_it_adds_to_a_via_of_10_by_10_nm_in_r²SCAN_ohm": 6.43}, "adhesion": {"the weakest cut": {"work_of_separation_J_m2": {"r²SCAN": 2.73, "PBEsol": 2.89, "RPBE": 1.88}, "N_atoms_on_each_half": {"lower": 1, "upper": 3}, "outer_layers_of_each_relaxed_half_ending_at_its_face": {"lower": "9 Ir / 9 Ir / 1 N", "upper": "9 Ir / 8 Ir / 3 N"}, "work_functions_of_the_parted_faces_in_r²SCAN_eV": {"lower half": 5.62, "upper half": 5.91}}}, "other_low_forms": [{"r²SCAN_energy_over_the_given_form_J_m2": 0.005, "the_conductor's_atoms_at_the_join_beyond_two_perfect_faces": 0, "r²SCAN_specific_resistance_fOhm_m2": 0.63}, {"r²SCAN_energy_over_the_given_form_J_m2": 0.02, "the_conductor's_atoms_at_the_join_beyond_two_perfect_faces": 0, "r²SCAN_specific_resistance_fOhm_m2": 0.631}], "with_copper_for_comparison": {"Cu(111) | about 7.5 N atoms per nm² | Cu(111)": {"specific_resistance_fOhm_m2": {"r²SCAN": 1.45, "PBEsol": 1.42, "LAK": 1.49}, "work_of_separation_J_m2": {"r²SCAN": 2.31, "PBEsol": 2.48, "RPBE": 1.54}, "notes": ["On parting, 9 Cu of the leads moved by over 1 Å (up to 2.1), and the work includes whatever that rebuilding gains."]}}, "bonds_and_charges_in_r²SCAN": {"N": {"its_atoms": {"N": {"atoms": 4, "mean_bader_charge_e": -0.84}}, "their_neighbours": {"N-N": {"shortest_A": 2.78}, "N-Ir": {"shortest_A": 1.87, "within_2.54_A": {"for_each_atom": 3.2, "mean_A": 1.89}}}, "the_leads'_atoms_that_it_touches_beyond_that_range": {"Ir": {"atoms": 13, "mean_bader_charge_e": 0.27}}}, "the leads' deeper relaxed planes": {"lower Ir": {"Ir": {"atoms": 18, "mean_bader_charge_e": 0.0}}, "upper Ir": {"Ir": {"atoms": 18, "mean_bader_charge_e": -0.01}}}, "net_bader_charge_e_per_nm2": {"N": -5.8}}, "notes": ["From the bottom up, the repeat's layers of atoms around the N are 9 Ir / 9 Ir / 1 N / 3 N / 8 Ir / 9 Ir, with 2.3, 0.9, 0.8, 0.9 and 2.2 Å between their mean heights. The plane there that the fewest bonds between the leads' atoms cross has 35% as many as in the lower crystal, counting a bond as fading from 2.8 to 3.13 Å."], "structure": {"about": "The relaxed slab. Its first 18 atoms and its next 18 are perfect crystal, which the lower and the upper lead continue.", "cell_A": [[8.1564, 0.0, 0.0], [-4.0782, 7.0637, 0.0], [0.0, 0.0, 34.0]], "atoms_A": [["Ir", 2.719, 3.139, 8.72], ["Ir", 1.359, 5.494, 8.72], ["Ir", 4.078, 0.785, 8.72], ["Ir", 5.438, 3.139, 8.72], ["Ir", 4.078, 5.494, 8.72], ["Ir", 6.797, 0.785, 8.72], ["Ir", 0.0, 3.139, 8.72], ["Ir", -1.359, 5.494, 8.72], ["Ir", 1.359, 0.785, 8.72], ["Ir", 1.359, 3.924, 6.5], ["Ir", 0.0, 6.279, 6.5], ["Ir", 2.719, 1.57, 6.5], ["Ir", 4.078, 3.924, 6.5], ["Ir", 2.719, 6.279, 6.5], ["Ir", 5.438, 1.57, 6.5], ["Ir", -1.359, 3.924, 6.5], ["Ir", -2.719, 6.279, 6.5], ["Ir", 0.0, 1.57, 6.5], ["Ir", 5.434, -0.002, 24.675], ["Ir", 4.075, 2.353, 24.675], ["Ir", 2.715, 4.707, 24.675], ["Ir", -0.003, -0.002, 24.675], ["Ir", -1.363, 2.353, 24.675], ["Ir", -2.722, 4.707, 24.675], ["Ir", 2.715, -0.002, 24.675], ["Ir", 1.356, 2.353, 24.675], ["Ir", -0.003, 4.707, 24.675], ["Ir", 2.715, 6.277, 26.895], ["Ir", 5.434, 1.568, 26.895], ["Ir", 4.075, 3.922, 26.895], ["Ir", -2.722, 6.277, 26.895], ["Ir", -0.003, 1.568, 26.895], ["Ir", -1.363, 3.922, 26.895], ["Ir", -0.003, 6.277, 26.895], ["Ir", 2.715, 1.568, 26.895], ["Ir", 1.356, 3.922, 26.895], ["Ir", 6.664, 0.858, 15.412], ["Ir", 5.439, 3.14, 15.527], ["Ir", 4.075, 5.342, 15.412], ["Ir", 1.489, 0.86, 15.412], ["Ir", -0.002, 3.162, 15.252], ["Ir", -1.341, 5.481, 15.252], ["Ir", 4.077, 0.78, 15.525], ["Ir", 2.714, 3.141, 15.525], ["Ir", 1.334, 5.479, 15.251], ["Ir", 5.42, 1.577, 13.166], ["Ir", 4.075, 3.906, 13.166], ["Ir", 2.727, 6.284, 13.139], ["Ir", -0.003, 1.557, 13.14], ["Ir", -1.388, 3.908, 13.122], ["Ir", -2.732, 6.282, 13.14], ["Ir", 2.729, 1.575, 13.164], ["Ir", 1.383, 3.907, 13.121], ["Ir", -0.003, 6.308, 13.121], ["Ir", 4.077, 2.354, 10.9], ["Ir", 2.728, 4.709, 10.923], ["Ir", 5.442, 0.008, 10.923], ["Ir", 6.789, 2.345, 10.923], ["Ir", 5.426, 4.707, 10.923], ["Ir", -0.002, -0.001, 10.9], ["Ir", 1.364, 2.345, 10.922], ["Ir", -0.001, 4.708, 10.922], ["Ir", 2.713, 0.009, 10.922], ["Ir", 1.464, 2.346, 18.007], ["Ir", 2.764, 0.095, 18.007], ["Ir", 4.078, 2.354, 17.897], ["Ir", 2.778, 4.621, 18.008], ["Ir", 5.391, 0.095, 18.008], ["Ir", 6.691, 2.346, 18.009], ["Ir", 5.377, 4.621, 18.009], ["Ir", -0.002, -0.001, 18.202], ["Ir", 2.727, 1.575, 20.261], ["Ir", 1.355, 3.924, 20.247], ["Ir", -0.002, 6.275, 20.247], ["Ir", 5.426, 1.575, 20.264], ["Ir", 4.077, 3.912, 20.264], ["Ir", 2.681, 6.257, 20.251], ["Ir", -0.002, 1.609, 20.252], ["Ir", -1.358, 3.925, 20.247], ["Ir", -2.685, 6.257, 20.252], ["Ir", 4.076, 0.784, 22.494], ["Ir", 2.717, 3.138, 22.494], ["Ir", 1.349, 5.488, 22.468], ["Ir", 6.789, 0.787, 22.468], ["Ir", 5.434, 3.137, 22.495], ["Ir", 4.076, 5.487, 22.468], ["Ir", 1.364, 0.788, 22.469], ["Ir", -0.002, 3.148, 22.469], ["Ir", -1.353, 5.488, 22.469], ["N", -1.39, 5.51, 17.13], ["N", -0.001, 3.104, 17.13], ["N", -0.002, -0.001, 16.287], ["N", 1.39, 5.511, 17.129]]}, "run_times": ["r²SCAN relaxation of a bulk crystal, in our DFT code (1 atoms): 6 s on 8 vCPUs (AMD EPYC).", "r²SCAN relaxation of the bulk crystals on their common plane lattice, in our DFT code (1 atoms): 10 s on 8 vCPUs (AMD EPYC).", "search for the stack's forms with the learned potentials PET-MAD-XS and PET-MAD, 4 runs (93 to 94 atoms): 1,173 to 2,119 s each on 16 vCPUs (AMD EPYC, Intel Xeon).", "r²SCAN relaxation of the stack, in our DFT code, 13 runs (90 to 94 atoms): 21 to 34 s each on one H200.", "r²SCAN single point of a strained bulk crystal, in our DFT code (1 atoms): 11 s on 8 vCPUs (AMD EPYC).", "r²SCAN relaxation of the stack, in our DFT code (94 atoms): 30 s on one H100.", "r²SCAN single point, in our DFT code, 5 runs (46 to 94 atoms): 46 to 76 s each on one H200.", "search for the weakest cut with the learned potentials PET-MAD-XS and PET-MAD, 2 runs (93 atoms): 187 to 191 s each on 16 vCPUs (AMD EPYC, Intel Xeon).", "r²SCAN relaxation of one of the parted halves, in our DFT code, 12 runs (46 to 47 atoms): 10 to 15 s each on one H200.", "PBEsol relaxation of a bulk crystal, in our DFT code (1 atoms): 5 s on 8 vCPUs (AMD EPYC).", "PBEsol single point, in our DFT code, 3 runs (46 to 93 atoms): 16 to 30 s each on one H200.", "RPBE relaxation of a bulk crystal, in our DFT code (1 atoms): 5 s on 8 vCPUs (AMD EPYC).", "RPBE single point, in our DFT code, 3 runs (46 to 93 atoms): 16 to 33 s each on one H200.", "r²SCAN transmission in our DFT code, 3 runs (183 to 184 atoms): 98 to 109 s each on one H200.", "PBEsol transmission in our DFT code (183 atoms): 78 s on one H200.", "LAK transmission in our DFT code (183 atoms): 98 s on one H200.", "PBEsol+SOC transmission in our DFT code (183 atoms): 407 s on one H200."]}